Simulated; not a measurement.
{"formula": "Mn2CrSe3S", "space_group": "Cm", "property": "relaxed structure and formation energy", "method": {"name": "r²SCAN", "program": "dft", "known_error": "On magnetic metals in our tests, it missed measured formation enthalpies by 0.08 eV per atom and volumes by 2% on average. Its competing phases and elements may have used any of our builds. Put on one zero, their energies agreed within 0.13 meV per atom in nine of ten, but about one magnetic run in fifty ended in another state."}, "notes": ["A learned potential took the relaxation's first steps, and DFT finished it. No distortion of lower symmetry was looked for, except any that an order of spins or orbitals brings, so the crystal may be unstable against one.", "The hull is built from a list of measured and predicted phases of these elements, in the same method. Most of those were relaxed by a learned potential and then loosely by DFT, which in a few left the potential's cell as it was.", "In our tests the cohesive energies of 22 transition metals missed by 0.4 eV per atom on average, and a compound carries its elements' errors in proportion.", "The states at the Fermi level are averaged over about 0.1 eV.", "A label such as Mn1 counts that element's sites, in the structure's order.", "Our list of phases has no other structure of this formula, so none was compared.", "Without a U, r²SCAN can turn an insulating sulfide or selenide with moments into a metal, as r²SCAN did GaV₄S₈ in our tests, though most such metals had no gap in HSE06 either.", "r²SCAN can give a metal moments that are too large, or that the real one lacks, and can choose the wrong order."], "structure": {"cell": {"a": 13.532, "b": 3.656, "c": 6.338, "beta": 117.81}, "sites": [["Mn", "2a", 0, 0, 0], ["Mn", "2a", 0.2638, 0, 0.2138], ["Cr", "2a", 0.5205, 0, 0.4701], ["Se", "2a", 0.1412, 0, 0.445], ["Se", "2a", 0.6255, 0, 0.9292], ["Se", "2a", 0.8985, 0, 0.5287], ["S", "2a", 0.3958, 0, 0.0519]], "relaxed_in": "r²SCAN", "before_relaxation": {"source": "a calculated one, made by putting other elements into a structure from the Materials Project or the Crystallography Open Database and relaxing it with the learned potential PET-OMat", "space_group": "Cm", "cell": {"a": 13.319, "b": 3.693, "c": 6.328, "beta": 117.91}, "sites": [["Mn", "2a", 0, 0, 0], ["Mn", "2a", 0.2635, 0, 0.2158], ["Cr", "2a", 0.5228, 0, 0.4732], ["Se", "2a", 0.1435, 0, 0.4483], ["Se", "2a", 0.6275, 0, 0.9319], ["Se", "2a", 0.8983, 0, 0.5286], ["S", "2a", 0.3968, 0, 0.0523]]}}, "values": {"formation_energy_eV_per_atom": -0.874, "energy_above_hull_meV_per_atom": 41, "cohesive_energy_eV_per_atom": 3.8, "band_gap_eV": 0.0, "states_at_fermi_level_per_eV_per_atom": 0.25, "unenhanced_sommerfeld_coefficient_mJ_per_K2_per_mol_of_atoms": 0.59, "density_g_per_cm3": 5.16, "volume_Å3_per_atom": 19.81, "magnetic_order": "antiferromagnetic", "kind_of_order_is_decided_in_this_method": true, "net_moment_μB_per_formula_unit": 0.0, "dimensions_of_bonding": 3, "is_polar": true, "nearest_neighbours_Å": {"Cr–S": 2.39, "Mn–S": 2.42, "Cr–Se": 2.51}, "neighbours": {"Mn1": "2 S at 2.42 Å and 4 Se (1 at 2.56, 1 at 2.64 and 2 at 2.67 Å) [MnS₂Se₄ octahedron, angles 81 to 98°]", "Mn2": "1 S at 2.44 Å, 5 Se (2 at 2.64, 1 at 2.68 and 2 at 2.69 Å) and 1 Cr at 3.07 Å [MnSSe₅ octahedron, angles 85 to 98°]", "Cr": "1 S at 2.39 Å, 5 Se (2 at 2.51, 1 at 2.57 and 2 at 2.60 Å) and 1 Mn at 3.07 Å [CrSSe₅ octahedron, angles 84 to 94°]", "Se1": "2 Cr at 2.51 Å and 2 Mn at 2.56 and 2.68 Å", "Se2": "1 Cr at 2.57 Å and 4 Mn (2 at 2.64 and 2 at 2.67 Å)", "Se3": "2 Cr at 2.60 Å and 3 Mn (1 at 2.64 and 2 at 2.69 Å)", "S": "1 Cr at 2.39 Å and 3 Mn (2 at 2.42 and 1 at 2.44 Å)"}, "shortest_distances_of_other_pairs_Å": {"Mn–Mn": 3.17, "Cr–Cr": 3.66}, "lowest_mixture_of_other_formulas": [{"formula": "MnSe", "space_group": "F-43m", "share_of_atoms": 0.286, "formation_energy_eV_per_atom": -0.94, "structure_is_from": "the Materials Project"}, {"formula": "MnCr2S4", "space_group": "Fd-3m", "share_of_atoms": 0.25, "formation_energy_eV_per_atom": -1.108, "structure_is_from": "the Materials Project"}, {"formula": "MnCr2Se4", "space_group": "Fd-3m", "share_of_atoms": 0.25, "formation_energy_eV_per_atom": -0.9, "structure_is_by_analogy": true}, {"formula": "MnSe2", "space_group": "P-3m1", "share_of_atoms": 0.214, "formation_energy_eV_per_atom": -0.675, "structure_is_by_analogy": true}], "energy_above_that_mixture_meV_per_atom": 41}, "notes_on_the_results": {"notes": ["Through its 4 Se and 2 S, Mn1 shares a face with 1 Mn, edges with 2 Mn and 4 Cr, and corners with 6 Mn (Mn–S/Se–Mn 130 to 132°). Through its 5 Se and 1 S, Mn2 shares faces with 1 Mn and 1 Cr, edges with 2 Mn, and corners with 6 Mn (Mn–S/Se–Mn 130 to 132°) and 6 Cr. Through its 5 Se and 1 S, Cr shares a face with 1 Mn, edges with 4 Mn and 2 Cr, and corners with 6 Mn.", "The formation energy is relative to antiferromagnetic δ-Mn (lower in r²SCAN than its usual form), antiferromagnetic bcc Cr, trigonal Se and orthorhombic S₈.", "The MnSe in the mixture lies 40 meV per atom below its usual form, which is in space group Fm-3m (COD 1541251).", "The MnSe₂ in the mixture lies 46 meV per atom below a measured form, which is in space group Pa-3 (COD 1010097).", "In its magnetic order, a distortion strains the crystal by up to 1.4% and shifts atoms by up to 0.05 Å, which is averaged out in the structure that is given. Before that averaging, Mn1 has 2 S at 2.38 and 2.46 Å.", "It has no gap, as the valence and conduction bands overlap, by at least 0.57 eV."]}, "run_times": {"relaxation_and_ground_state": ["The learned potential PET-OMat, first guess at the structure, which DFT may not use (7 atoms): 7 s on 4 vCPUs (Intel Xeon).", "r²SCAN single point, 9 runs (7 atoms, spin-polarised): from 18 s (64 k-points) to 27 s (270 k-points, light settings) on 4 vCPUs (AMD EPYC), summing to 3.7 min.", "r²SCAN single point, 26 runs (spin-polarised): from 17 s (14 atoms, 135 k-points, light settings) to 89 s (14 atoms, 384 k-points) on 16 vCPUs (AMD EPYC), summing to 13 min.", "r²SCAN relaxation, 4 runs (spin-polarised, 7 steps): from 35 s (7 atoms, 288 k-points) to 68 s (14 atoms, 150 k-points) on 16 vCPUs (AMD EPYC), summing to 3.3 min.", "r²SCAN single point with band energies, 3 runs (14 atoms, 384 k-points, spin-polarised): from 64 s (bands at 30 k-points) to 2.5 min (bands at 454 k-points) on 16 vCPUs (AMD EPYC), summing to 4.8 min.", "Together these used 5.8 vCPU-hours."]}}